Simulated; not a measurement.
{"reaction": "InCl3(NHMe2) → InCl3 + HNMe2", "what": "Loss of NHMe2 from trichloro(dimethylamine)indium as a neutral molecule, in the gas", "ligands": {"NHMe2": "dimethylamine"}, "about": "Each species is calculated as one uncharged molecule in vacuum, in its lowest form found, whatever its form in a real solid, liquid or vapour. Molecules are chosen to fill series, and some have never been made.", "series": ["Loss of NHMe2 from MCl3(NHMe2) as a neutral molecule, in the gas", "Loss of L from InCl3L as a neutral molecule, in the gas", "Loss of NHMe2 from In(NHMe2)Z3 as a neutral molecule, in the gas"], "method": {"program": "The DFT code, in Gaussian basis sets, with all electrons and scalar relativity (X2C).", "structures": "Shapes, conformers and spins were searched with the learned potential OrbMol-v2. The lowest few of each spin were then relaxed in PBE0-D3(BJ), which also gave the harmonic vibrations. That used x2c-TZVPPall on C and H, and the energies' basis on other atoms.", "energies": "Single points on those structures, each with a search for lower electronic states, in x2c-TZVPPall (quadruple zeta from K on) with added diffuse functions, and with no counterpoise correction. Open shells are unrestricted, and so is a singlet where that lowers it. Each species has the spin that is lowest in ωB97M-V, which is the main method. ωB97M(2) is a double hybrid.", "CCSD(T)": "On restricted Hartree–Fock orbitals, in x2c-TZVPPall, plus MP2's change on going to x2c-QZVPPall with added diffuse functions. Hf to Hg instead have cc-pwCVTZ-PP and cc-pwCVQZ-PP, with core potentials. The valence is correlated, with any shells just under it, and the rest is frozen. It isn't extrapolated to a complete basis.", "thermal_terms": "An ideal gas at 1 bar, of rigid rotors with PBE0-D3(BJ)'s unscaled harmonic vibrations. The entropy of modes under about 100 cm⁻¹ is damped by Grimme's formula. Only one conformer counts, so entropies and free energies of floppy molecules are rough. All the methods share these terms, and the spin–orbit shift.", "charges_and_bond_orders": "Intrinsic charges and spin populations come from the DFT code's own form of intrinsic atomic orbitals, and bond orders are Wiberg–Mayer indices in similar orbitals.", "spin_orbit_coupling": "Its shift is that of self-consistent two-component PBE0, in a triple-zeta basis with spin–orbit core potentials on heavy atoms. A light degenerate radical has its first-order lowering instead, and a free F, Cl or Br atom has its hydride's shift plus that lowering (an atom's from the DFT code's built-in PBE atom)."}, "check_against_measurements": "On 25 measured binding enthalpies of neutral ligands (mostly CO on transition metals, and amines and ethers on group 13), ωB97M-V is off by a mean of 13 kJ/mol (12%), and misses the marks that were set beforehand. Its changes between like molecules are 52% off, and 23 of the 27 clear ones have the right sign. The other methods' mean errors are PBE0-D3(BJ) 14% (a miss), r²SCAN-D4 17% (a miss), ωB97M(2) 27% (a miss), CCSD(T) 9.9% on 18. CCSD(T)'s leaves out 2 cases with a free Cu atom or opposed spins, withheld by a rule made after this check showed that such values can be far off.", "check_of_the_search": "Of 139 random reactions that were searched again, with 2.5 times the effort and other random starts, 0 of 263 species and 2 of 32 saddles came out over 4 kJ/mol lower. The largest fall in a barrier was 41 kJ/mol (13%). The reaction enthalpies moved by a mean of 0.1 kJ/mol (0.04%). That leaves out 1 whose repeat hadn't ended.", "products_less_reactants": {"enthalpy_at_298_K_kJ_per_mol": {"ωB97M-V": 145.6, "PBE0-D3(BJ)": 141.4, "r²SCAN-D4": 144.0, "ωB97M(2)": 149.1, "CCSD(T)": 149.1}, "agreement": "The 5 values agree on its sign. They span 8 kJ/mol, or 5% of ωB97M-V's.", "its_parts_kJ_per_mol": {"ωB97M-V electronic energy": 155.0, "spin–orbit shift": -0.1, "PBE0-D3(BJ) zero-point energy": -9.2, "heating to 298 K": -0.2}, "PBE0-D3(BJ)_entropy_at_298_K_J_per_mol_K": 159, "ωB97M-V_Gibbs_energy_at_1_bar_kJ_per_mol": {"298 K": 98, "500 K": 64, "700 K": 30}, "D3(BJ)_dispersion's_part_of_PBE0's_value_kJ_per_mol": 18.1}, "the_broken_bond_in_PBE0-D3(BJ)": {"ligand": "NHMe2", "distances_Å": {"In–N": 2.271}, "bond_order": 0.39, "relaxed_force_constant_N_per_m": 111, "ligand's_intrinsic_charge_e": 0.27, "ligand's_Bader_charge_e": 0.16, "electronic_energy_to_part_the_unrelaxed_fragments_kJ_per_mol": 170, "their_relaxation_afterwards_kJ_per_mol": {"the rest": -16, "the ligand": -3}}, "ceilings_on_the_rate": {"method": "A rough ceiling, as no path was searched: the equilibrium constant, times the rate at which the two products would rejoin if every collision of hard spheres 5 Å across did so, and at most kT/h. A barrier to rejoining, a change of spin or the need to line up makes the real rate lower, perhaps by powers of ten. It's the forward rate alone, in the high-pressure limit, so a small molecule at a reactor's pressure can be far slower, and a surface far faster. The rates aren't checked against measurements, and an error of 10 kJ/mol changes one 8-fold at 300 °C. The methods share their entropies, whose error can be tenfold too, and isn't in the spread.", "200 °C": {"log10_of_the_rate_per_s": {"ωB97M-V": 2.2, "PBE0-D3(BJ)": 2.7, "r²SCAN-D4": 2.4, "ωB97M(2)": 1.9, "CCSD(T)": 1.9}, "spread_across_methods_in_powers_of_ten": 0.9, "in_ωB97M-V": {"set_by": "the products' parting", "ΔH_kJ_per_mol": 143, "log10_of_the_prefactor_of_exp(−ΔH/RT)_per_s": 18.1}}, "300 °C": {"log10_of_the_rate_per_s": {"ωB97M-V": 5.1, "PBE0-D3(BJ)": 5.4, "r²SCAN-D4": 5.2, "ωB97M(2)": 4.7, "CCSD(T)": 4.7}, "spread_across_methods_in_powers_of_ten": 0.7, "in_ωB97M-V": {"set_by": "the products' parting", "ΔH_kJ_per_mol": 142, "log10_of_the_prefactor_of_exp(−ΔH/RT)_per_s": 18.0}}, "400 °C": {"log10_of_the_rate_per_s": {"ωB97M-V": 7.0, "PBE0-D3(BJ)": 7.3, "r²SCAN-D4": 7.1, "ωB97M(2)": 6.7, "CCSD(T)": 6.7}, "spread_across_methods_in_powers_of_ten": 0.6, "in_ωB97M-V": {"set_by": "the products' parting", "ΔH_kJ_per_mol": 140, "log10_of_the_prefactor_of_exp(−ΔH/RT)_per_s": 17.9}}}, "species": [{"species": "InCl3(NHMe2)", "name": "trichloro(dimethylamine)indium", "formula": "C2H7Cl3InN", "spin": "singlet", "starts_relaxed": {"by the learned potential": 32, "by DFT, until clearly higher": 1}, "in_PBE0-D3(BJ)": {"bonds_to_the_centre": [{"ligand": "Cl", "count": 3, "distances_Å": {"In–Cl": 2.335}, "bond_order": 0.82, "relaxed_force_constant_N_per_m": 195, "ligand's_intrinsic_charge_e": -0.41}, {"ligand": "NHMe2", "count": 1, "distances_Å": {"In–N": 2.271}, "bond_order": 0.39, "relaxed_force_constant_N_per_m": 111, "ligand's_intrinsic_charge_e": 0.27}], "angles_degrees": {"Cl–In–Cl": [117, 118], "Cl–In–N": [98, 99, 100]}, "centre's_charge_e": {"intrinsic": 0.96, "Bader": 1.66}, "dipole_moment_D": 6.26, "highest_filled_level_eV": -8.66, "orbital_gap_eV": 7.05, "zero_point_energy_kJ_per_mol": 260.7, "entropy_at_298_K_J_per_mol_K": 449, "strongest_harmonic_infrared_bands_[cm⁻¹,km/mol]": [[367, 131], [930, 49], [1019, 54], [1505, 38], [3049, 58]], "atoms_Å": "In 0.000 0.000 0.000; Cl 0.362 -0.574 -2.234; Cl -0.475 -1.726 1.497; Cl -0.931 2.093 0.441; C 2.695 1.544 -0.188; N 2.155 0.416 0.581; C 2.975 -0.796 0.445; H 2.077 2.426 -0.022; H 3.728 1.757 0.100; H 2.666 1.291 -1.248; H 2.118 0.676 1.561; H 2.554 -1.589 1.061; H 4.008 -0.605 0.744; H 2.957 -1.114 -0.597"}}, {"species": "InCl3", "name": "indium trichloride", "formula": "Cl3In", "spin": "singlet", "starts_relaxed": {"by the learned potential": 16, "by DFT, until clearly higher": 3}, "in_PBE0-D3(BJ)": {"bonds_to_the_centre": [{"ligand": "Cl", "count": 3, "distances_Å": {"In–Cl": 2.294}, "bond_order": 0.93, "relaxed_force_constant_N_per_m": 232, "ligand's_intrinsic_charge_e": -0.34}], "angles_degrees": {"Cl–In–Cl": [120]}, "centre's_charge_e": {"intrinsic": 1.03, "Bader": 1.63}, "dipole_moment_D": 0.0, "highest_filled_level_eV": -9.47, "orbital_gap_eV": 6.54, "zero_point_energy_kJ_per_mol": 8.5, "entropy_at_298_K_J_per_mol_K": 336, "strongest_harmonic_infrared_bands_[cm⁻¹,km/mol]": [[100, 13], [396, 140]], "atoms_Å": "In 0.000 0.000 0.000; Cl 0.502 -2.234 0.143; Cl -2.055 0.668 -0.773; Cl 1.552 1.567 0.632"}}, {"species": "HNMe2", "name": "dimethylamine", "formula": "C2H7N", "smiles": "CNC", "spin": "singlet"}], "run_times": ["search over shapes, conformers and spins, with the learned potential OrbMol-v2, 3 runs (4 to 14 atoms): 11 to 99 s each on 4 vCPUs (AMD EPYC).", "PBE0-D3(BJ) relaxations and vibrations, in the DFT code (14 atoms): 142 s on 8 vCPUs (AMD EPYC).", "single points in four functionals, with PBE0's charges and bond orders, in the DFT code (14 atoms): 103 s on 8 vCPUs (AMD EPYC).", "PBE0-D3(BJ) relaxations and vibrations, in the DFT code, 2 runs (4 to 10 atoms): 17 to 102 s each on 4 vCPUs (AMD EPYC).", "single points in four functionals, with PBE0's charges and bond orders, in the DFT code, 2 runs (4 to 10 atoms): 27 to 28 s each on 4 vCPUs (AMD EPYC).", "PBE0 single points without and with spin–orbit coupling, in the DFT code, 3 runs (4 to 14 atoms): 4 to 26 s each on 4 vCPUs (AMD EPYC).", "CCSD(T) in a triple-zeta basis, and MP2 in a quadruple-zeta one, in the DFT code (14 atoms): 244 s on 16 vCPUs (Intel Xeon).", "CCSD(T) in a triple-zeta basis, and MP2 in a quadruple-zeta one, in the DFT code, 2 runs (4 to 10 atoms): 11 s each on 8 vCPUs (AMD EPYC).", "PBE0-D3(BJ) single points of the two unrelaxed fragments, in the DFT code (4 atoms): 10 s on 4 vCPUs (AMD EPYC)."]}